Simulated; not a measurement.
{"formula": "SrCu(CO3)2", "space_group": "P-1", "property": "magnetic ground state among collinear orders", "method": {"name": "r²SCAN", "program": "dft", "known_error": "On insulators without a U in our tests, it told rightly whether a magnet has a net moment or is an antiferromagnet in 124 of 135, missed measured ordered moments by 0.4 μB on average, and gave an order to 9 of 22 that really have none. Its competing phases and elements may have used any of our builds. Put on one zero, their energies agreed within 0.13 meV per atom in nine of ten, but about one magnetic run in fifty ended in another state."}, "notes": ["The moments are spins alone, and a site's is that within a sphere whose radius is about 0.4 of its atom's shortest bond.", "A label such as O1 counts that element's sites, in the structure's order."], "caution": "Some of these results are doubtful; see the notes after them.", "values": {"magnetic_order": "ferromagnetic", "kind_of_order_is_decided_in_this_method": false, "net_moment_μB_per_formula_unit": 1.0, "magnetisation_T": 0.098, "site_moments_μB": {"Cu": 0.7, "O1": 0.05, "O2": 0.05}, "list_of_orders_from_another_structure_or_filling": [{"order": "parallel spins", "energy_meV_per_magnetic_atom": 0}, {"order": "spins opposed in none of the Cu–Cu pairs at 4.62 Å, none at 5.14 Å and all at 6.03 Å", "energy_meV_per_magnetic_atom": 0.0}, {"order": "spins opposed in none of the Cu–Cu pairs at 4.62 Å, all at 5.14 Å and none at 6.03 Å", "energy_meV_per_magnetic_atom": 0.4}, {"order": "spins opposed in all of the Cu–Cu pairs at 4.62 Å, all at 5.14 Å and none at 6.03 Å", "energy_meV_per_magnetic_atom": 3.3}]}, "structure": {"cell": {"a": 4.617, "b": 5.136, "c": 6.027, "alpha": 70.28, "beta": 72.21, "gamma": 63.73}, "sites": [["Sr", "1a", 0, 0, 0], ["Cu", "1h", 0.5, 0.5, 0.5], ["C", "2i", 0.1914, 0.2946, 0.2742], ["O", "2i", 0.1071, 0.6629, 0.7295], ["O", "2i", 0.2371, 0.5158, 0.2954], ["O", "2i", 0.4215, 0.0516, 0.2413]], "relaxed_in": "r²SCAN", "starting_structure": "a calculated one from the Alexandria database"}, "ground_state": {"method": "r²SCAN", "program": "dft", "energy_above_hull_meV_per_atom": 18}, "notes_on_the_results": {"notes": ["By their coarse meshes of k-points, the list's energies can be several meV off.", "The runs in the list of orders had another structure, spin state or filling of the orbitals than the ground state, so their energies don't measure the coupling of its spins.", "The crystal's relaxation moved far from the starting structure.", "The crystal's relaxation began in space group R-3 with 10 atoms in the primitive cell, and didn't keep that symmetry.", "The magnetic order is undecided, since the lowest states are too close to rank with confidence. One of them has opposed spins and no net moment, and the values are for another.", "This is the lowest state found from 13 collinear starts. The list's distances and energies, per Cu, are from rougher runs with fewer k-points, on one structure close to the final one. With the two compared states relaxed and with the full k-points, the best other state lies within 0.1 meV per Cu of it. The gap depends on the order: in r²SCAN and on the same k-points, another state, with opposed spins and no net moment, has a gap that is 0.06 eV wider. The list leaves out further states, from +3.4 up.", "The starting structure's symmetry leaves electrons in a partly filled degenerate level, so strains that split it were tried too, and led to this state.", "Parallel spins gain 422 meV per Cu on leaving the crystal's symmetry, under which the electrons share a degenerate level's orbitals equally. That comes from filling some of those orbitals rather than others, together with the distortion, and mostly from the filling if the atoms hardly move.", "Without a U, the gap in r²SCAN of a compound with moments on an open d shell can be several times too narrow."]}}